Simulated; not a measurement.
{"formula": "BiZnO3", "space_group": "R3", "property": "shifts of the vibrations at Γ with pressure", "method": {"name": "harmonic modes at Γ, from force constants by perturbation theory in r²SCAN, in cells with 2% less and more volume, with the shape and atoms relaxed", "program": "The DFT code, with our own scripts for the modes and their slopes", "known_error": "In our tests on 14 insulators without moments, half of 62 measured slopes, all under 10 cm⁻¹ per GPa, were met within 0.4, and nine in ten within 1.1."}, "notes": ["A Grüneisen parameter is −d ln ν/d ln V, and a slope is that times the frequency over the bulk modulus, both at zero pressure and 0 K.", "In our tests, two codes' Grüneisen parameters differed by up to 0.15 for lines above 170 cm⁻¹, and mostly by up to 0.4 for those from 90 to 150, and none under 90 was compared. For a line near 90 cm⁻¹ that pressure softens fast, they were −5.9 and −4.4.", "Polar modes are taken at their transverse frequencies.", "The vibrations are calculated without spin–orbit coupling, which can shift them with such heavy atoms.", "The remaining notes are on the crystal's structure and ground state.", "The gap of an oxide of Zn, Cd, In or tetravalent Sn in r²SCAN is often half the real one."], "caution": "The crystal's structure or ground state is in some doubt; see the notes after the results.", "structure": {"cell": {"a": 5.568, "c": 14.167}, "sites": [["Bi", "3a", 0, 0, 0], ["Bi", "3a", 0, 0, 0.2759], ["Zn", "3a", 0, 0, 0.4895], ["Zn", "3a", 0, 0, 0.771], ["O", "9b", 0.0138, 0.3126, 0.8756], ["O", "9b", 0.0292, 0.6181, 0.0458]], "relaxed_in": "r²SCAN", "starting_structure": "a calculated one from the Alexandria database"}, "values": {"highest_mode_slope_cm-1_per_GPa": 6.3, "highest_mode_gruneisen_parameter": 1.39, "least_gruneisen_parameter_of_modes_from_50_cm-1": 0.02, "modes": [{"frequency_cm-1": 93, "symmetry": "A", "allowed_in": "Raman and infrared", "gruneisen_parameter": 2.1, "slope_cm-1_per_GPa": 1.5, "kinetic_energy_and_motion": "Bi 82%"}, {"frequency_cm-1": 118, "symmetry": "E", "allowed_in": "Raman and infrared", "gruneisen_parameter": 2.3, "slope_cm-1_per_GPa": 2.1, "kinetic_energy_and_motion": "Bi 53%, Zn 38%"}, {"frequency_cm-1": 139, "symmetry": "A", "allowed_in": "Raman and infrared", "gruneisen_parameter": 2.6, "slope_cm-1_per_GPa": 2.8, "kinetic_energy_and_motion": "Zn 87%"}, {"frequency_cm-1": 142, "symmetry": "E", "allowed_in": "Raman and infrared", "gruneisen_parameter": 1.8, "slope_cm-1_per_GPa": 2.0, "kinetic_energy_and_motion": "Zn 57%, Bi 35%"}, {"frequency_cm-1": 171, "symmetry": "A", "allowed_in": "Raman and infrared", "gruneisen_parameter": 1.76, "slope_cm-1_per_GPa": 2.3, "kinetic_energy_and_motion": "Zn 70%, O 24%; stretches Zn–O"}, {"frequency_cm-1": 172, "symmetry": "E", "allowed_in": "Raman and infrared", "gruneisen_parameter": 2.2, "slope_cm-1_per_GPa": 2.9, "kinetic_energy_and_motion": "O 45%, Zn 40%, Bi 15%; stretches Zn–O"}, {"frequency_cm-1": 207, "symmetry": "E", "allowed_in": "Raman and infrared", "gruneisen_parameter": 0.74, "slope_cm-1_per_GPa": 1.2, "kinetic_energy_and_motion": "O 64%, Zn 34%"}, {"frequency_cm-1": 244, "symmetry": "E", "allowed_in": "Raman and infrared", "gruneisen_parameter": 1.28, "slope_cm-1_per_GPa": 2.4, "kinetic_energy_and_motion": "O 71%, Bi 22%"}, {"frequency_cm-1": 257, "symmetry": "A", "allowed_in": "Raman and infrared", "gruneisen_parameter": 0.02, "slope_cm-1_per_GPa": 0.1, "kinetic_energy_and_motion": "O 64%, Bi 28%"}, {"frequency_cm-1": 291, "symmetry": "A", "allowed_in": "Raman and infrared", "gruneisen_parameter": 1.18, "slope_cm-1_per_GPa": 2.7, "kinetic_energy_and_motion": "O 99%; stretches Bi–O"}, {"frequency_cm-1": 292, "symmetry": "E", "allowed_in": "Raman and infrared", "gruneisen_parameter": 0.97, "slope_cm-1_per_GPa": 2.2, "kinetic_energy_and_motion": "O 97%; stretches Bi–O and Zn–O"}, {"frequency_cm-1": 338, "symmetry": "A", "allowed_in": "Raman and infrared", "gruneisen_parameter": 1.43, "slope_cm-1_per_GPa": 3.8, "kinetic_energy_and_motion": "O 98%; stretches Zn–O"}, {"frequency_cm-1": 385, "symmetry": "E", "allowed_in": "Raman and infrared", "gruneisen_parameter": 1.22, "slope_cm-1_per_GPa": 3.6, "kinetic_energy_and_motion": "O 98%; stretches Bi–O"}, {"frequency_cm-1": 439, "symmetry": "E", "allowed_in": "Raman and infrared", "gruneisen_parameter": 1.69, "slope_cm-1_per_GPa": 5.8, "kinetic_energy_and_motion": "O 97%; stretches Bi–O and Zn–O"}, {"frequency_cm-1": 443, "symmetry": "A", "allowed_in": "Raman and infrared", "gruneisen_parameter": 1.26, "slope_cm-1_per_GPa": 4.3, "kinetic_energy_and_motion": "O 98%; stretches Bi–O"}, {"frequency_cm-1": 510, "symmetry": "A", "allowed_in": "Raman and infrared", "gruneisen_parameter": 1.33, "slope_cm-1_per_GPa": 5.3, "kinetic_energy_and_motion": "O 98%; stretches Bi–O and Zn–O"}, {"frequency_cm-1": 523, "symmetry": "E", "allowed_in": "Raman and infrared", "gruneisen_parameter": 1.72, "slope_cm-1_per_GPa": 7.0, "kinetic_energy_and_motion": "O 97%; stretches Bi–O and Zn–O"}, {"frequency_cm-1": 579, "symmetry": "A", "allowed_in": "Raman and infrared", "gruneisen_parameter": 1.39, "slope_cm-1_per_GPa": 6.3, "kinetic_energy_and_motion": "O 99%; stretches Bi–O and Zn–O"}], "bulk_modulus_GPa": 129, "percent_change_of_axes_for_1_percent_of_volume": {"a": 0.26, "c": 0.48}}, "ground_state": {"method": "r²SCAN", "program": "dft", "energy_above_hull_meV_per_atom": 116, "magnetic_order": "none"}, "notes_on_the_results": {"notes": ["A separate calculation of its harmonic spectrum, by frozen waves, found no imaginary mode at its own wavevectors.", "The remaining notes are on the crystal's structure and ground state.", "Another structure of this formula, one from the Materials Project in space group P2_1/c, lies 21 meV per atom below the crystal."]}, "run_times": {"this_property": ["r²SCAN relaxation in a fixed cell, 5 runs (10 atoms, 7×7×7 k-mesh): from 8 s (2 steps) to 21 s (8 steps) on 16 vCPUs (AMD EPYC), summing to 79 s.", "r²SCAN DFPT Γ-point phonons with their ground state, 3 runs (10 atoms, 6×6×6 k-mesh): 17 to 35 s each on 16 vCPUs, summing to 80 s.", "Together these used 42 vCPU-minutes."]}}